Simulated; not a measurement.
{"formula": "Y2CoPt", "space_group": "Pmc2_1", "property": "plasma frequency and Fermi velocity", "method": {"name": "r²SCAN", "program": "The DFT code and BoltzTraP2 26.3.1", "known_error": "In our tests on 28 metals, its plasma frequencies missed the measured ones by 13% in the median and were mostly too high, most of all in the magnets Fe and FeSn, at 1.7 and 2.6 times the measured."}, "notes": ["BoltzTraP2 interpolated the bands from 1242 irreducible k-points. The sums over the Fermi surface are at 300 K, without spin–orbit coupling, averaged over magnetic domains. The plasma frequency is Drude's, unscreened. All electrons are taken to have one mean free path λ, which isn't calculated. Correlations that make electrons heavier are left out.", "These are the figures of the magnetic order that is given, and can change much with that order.", "The remaining notes are on the crystal's structure and ground state.", "r²SCAN puts the magnetic metals Cr, Fe and Co too low in energy beside many of their compounds, so one that has been made can seem unstable, most of all where that element is among its competing phases.", "r²SCAN can give a metal moments that are too large, or that the real one lacks, and can choose the wrong order."], "caution": "The crystal's structure or ground state is in some doubt; see the notes after the results.", "structure": {"cell": {"a": 4.082, "b": 5.761, "c": 7.414}, "sites": [["Y", "2a", 0, 0.1168, 0], ["Y", "2b", 0.5, 0.3778, 0.3531], ["Co", "2a", 0, 0.3858, 0.6362], ["Pt", "2b", 0.5, 0.1292, 0.7142]], "relaxed_in": "r²SCAN", "starting_structure": "a calculated one from the Open Quantum Materials Database"}, "values": {"plasma_frequency_eV": 1.6, "rms_fermi_velocity_1e5_m_per_s": 1.88, "resistivity_times_mean_free_path_1e-16_ohm_m2": 39.9, "lowest_plasma_frequency_eV": 1.16, "highest_plasma_frequency_eV": 2.13, "resistivity_times_mean_free_path_along_best_axis_1e-16_ohm_m2": 22.9, "resistivity_times_mean_free_path_along_worst_axis_1e-16_ohm_m2": 67.1}, "ground_state": {"method": "r²SCAN", "program": "dft", "energy_above_hull_meV_per_atom": 105, "magnetic_order": "antiferromagnetic"}, "notes_on_the_results": {"notes": ["The plasma frequency is 2.13 eV along a, 1.34 along b and 1.16 along c, with a root mean square of 1.60. On their own k-mesh, these sums have 0.61 states per eV and atom at the Fermi level.", "The resistivity times λ is 22.9 × 10⁻¹⁶ Ω m² along a, 60.6 along b and 67.1 along c, with a harmonic mean of 39.9.", "The remaining notes are on the crystal's structure and ground state.", "In its magnetic order, a distortion shifts atoms by up to 0.06 Å, which is averaged out in the structure that is given."]}, "run_times": {"this_property": ["r²SCAN single point with band energies, 11 runs (16 atoms, 288 k-points, spin-polarised): from 2.0 min (bands at 65 k-points) to 6.1 min (bands at 320 k-points) on 16 vCPUs (Intel Xeon), summing to 42 min.", "BoltzTraP2, band interpolation and Boltzmann transport, 4 runs (16 atoms, 16 bands): from 3 s (65 irreducible k-points) to 8 s (1,242 irreducible k-points) on 4 vCPUs (Intel Xeon), summing to 18 s.", "Together these used 11 vCPU-hours."]}}